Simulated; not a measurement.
{"formula": "Cs3IO5", "space_group": "Cmcm", "property": "point defect", "of": {"defect": "F on O's site", "site": ["O", "8g", 0.1921, 0.7481, 0.25]}, "method": {"name": "DD-RSH-CAM supercell at one k-point, with the atoms held where r²SCAN left them after a search in PBEsol, and corrected for its size", "program": "VASP 6.6.1, with our DFT code for the band gap and the permittivities, and pydefect 0.10.1 for the correction", "known_error": "Seventeen donors' levels were 0.19 eV from measured ones on average, but the six deeper than 0.1 eV were 0.4 off and the worst 1.7."}, "notes": ["Charges from +1 to −1 were calculated, in a supercell of 54 atoms whose images lie 9.7 Å apart. There, at one mean-value k-point, away from Γ, VASP relaxed twelve defect structures with PBEsol, and then, with r²SCAN, the best at each charge that the defect held. A relaxation stops, often at its first step in the second functional, once it is predicted to gain under 4 meV more in the first or 8 meV in the second, and that gain is counted. One that runs out of steps may have up to 50 meV left. The size correction (after Kumagai and Oba) uses a static permittivity of 7.9 to 9.3 by axis. Of three sites it is on the one that is lowest at a charge of +1, by 0.13 and 0.64 eV in PBEsol. Its other charges were started only there, and on another site its levels may differ.", "VASP then ran DD-RSH-CAM on three of the defect's structures and on the perfect cell, with the atoms held. Those are the states that were stable in r²SCAN or might become so, and the hybrid hasn't tested any other charge. The valence-band top is the perfect cell's highest level, moved by r²SCAN's step from its k-point to the true top, and the gap of 6.6 eV is DD-RSH-CAM's by our DFT code. These values leave out spin–orbit coupling, which hardly changes the ground state's gap. DD-RSH-CAM's share of exact exchange falls from 100% at short range to 34% at long range, which is the inverse of the crystal's electronic permittivity, and is half way between at 0.4 Å.", "Only the nearest neighbours are listed, so longer bonds may be left out.", "The remaining notes are on the crystal's structure and ground state.", "The gap in r²SCAN is typically 20 to 30% too narrow, by our tests."], "caution": "Some of these results are doubtful; see the notes after them.", "values": {"host_band_gap_eV": 6.57, "stable_charges": [1, 0, -1], "transition_levels": [{"charges": "+1/0", "above_valence_band_eV": 3.56, "below_conduction_band_eV": 3.01}, {"charges": "0/-1", "above_valence_band_eV": 4.27, "below_conduction_band_eV": 2.3}]}, "structure": {"cell": {"a": 9.696, "b": 8.817, "c": 9.321}, "sites": [["Cs", "4c", 0, 0.2008, 0.25], ["Cs", "8e", 0.2711, 0, 0], ["I", "4c", 0, 0.7415, 0.25], ["O", "4c", 0, 0.5339, 0.25], ["O", "8f", 0, 0.1685, 0.5722], ["O", "8g", 0.1921, 0.7481, 0.25]], "relaxed_in": "r²SCAN", "starting_structure": "a calculated one from the Materials Cloud three-dimensional crystals database, as copied in the data set Massive Atomic Diversity"}, "ground_state": {"method": "r²SCAN", "program": "our DFT code", "energy_above_hull_meV_per_atom": 0, "magnetic_order": "none"}, "notes_on_the_results": {"notes": ["As the Fermi level rises through the gap, the defect's charge goes from +1 to 0, then −1. (+1/0) lies 3.56 eV above the valence-band top and 3.01 eV below the conduction-band bottom. (0/−1) lies 4.27 eV above the valence-band top and 2.30 eV below the conduction-band bottom.", "Counting from the valence-band top, the study from r²SCAN's energies, in HSE06's gap of 4.0 eV, has (+1/0) at 1.66 eV; (0/−1) at 2.41 eV. That puts (+1/0) 2.32 eV and (0/−1) 1.56 eV below HSE06's conduction-band bottom.", "At a charge of +1, it has 1 I at 2.06 Å and 1 Cs at 2.96 Å, where O had 1 I at 1.86 Å and 1 Cs at 3.01 Å. At a charge of 0, with one unpaired electron and 79% of the atoms' spin on two O, it has 1 I at 2.29 Å and 5 Cs at 2.83 to 3.22 Å, where O had 1 I at 1.86 Å and 5 Cs at 3.01 to 3.31 Å, and lies 0.3 Å off the site. At a charge of −1, it has 1 I at 2.57 Å, 5 Cs at 2.68 to 3.16 Å and 1 O at 2.97 Å, where O had 1 I at 1.86 Å, 1 O at 2.65 Å and 2 Cs at 3.22 Å, and lies 0.6 Å off the site, and 2 O atoms have moved 0.7 Å off their sites.", "At a charge of −1, DD-RSH-CAM leaves a force of 1.8 eV/Å, net of any in the perfect cell, on an atom, so that state might gain up to some tenths of an eV by relaxing.", "In the study in r²SCAN, the last electron at a charge of −1 is bound hardly more deeply, if at all, than one that traps itself in the perfect crystal, which gains 1.52 eV with its self-interaction avoided. So it may belong or pass to the host, and that charge may not be stable. In our tests on nine oxides of Zn, Cd or main-group metals, DD-RSH-CAM's gap was always wider than the measured one, by 0.7 eV on average. So this gap may be too wide, and levels may lie nearer one edge or both than is given."]}, "run_times": {"this_property": ["Our DFT code, r²SCAN DFPT permittivity and Born charges with their ground state (18 atoms, 36 k-points, further k-points of its own for the field's response): 20 s on 16 vCPUs (AMD EPYC).", "Our DFT code, RPA@r²SCAN dielectric matrix at one q-point with its ground state (18 atoms, 2 k-points, 1,662 empty bands, 150 eV screening cutoff): 52 s on 16 vCPUs (AMD EPYC).", "Our DFT code, DD-RSH-CAM single point (18 atoms, 32 k-points): 93 s on 16 vCPUs (AMD EPYC).", "Our DFT code, r²SCAN single point (18 atoms, 32 k-points): 17 s on 4 vCPUs (AMD EPYC).", "Our DFT code, HSE06 single point (18 atoms, 32 k-points): 71 s on 16 vCPUs (AMD EPYC).", "Our DFT code, r²SCAN single point with band energies (18 atoms, 64 k-points, bands at 4 k-points): 28 s on 4 vCPUs (AMD EPYC).", "Our DFT code, r²SCAN DFPT Γ-point phonons, permittivity and Born charges with their ground state (18 atoms, 36 k-points, further k-points of its own for the field's response): 55 s on 16 vCPUs (Intel Xeon).", "pydefect, finite-size charge corrections, 13 runs: 2 to 3 s each on 4 vCPUs, summing to 29 s.", "Its runs, timed or not, include those on the perfect crystal, and the semilocal search for the defect's structures."]}}